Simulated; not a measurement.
{"material": "In(101) on PbWO₄(101) (scheelite structure)", "family": "metal films on oxides and halides", "design": {"metal": "In(101)", "substrate": "PbWO4(101)"}, "interface": "In(101) on PbWO₄(101) (scheelite structure)", "metal_structure": "body-centred tetragonal", "model": "A clean film on a clean face, at 0 K. It is strained to a common cell with at least six of its atoms to a layer, and never to a smaller one or a multiple of that, even where the two lattices match, so it usually meets the face at many different sites. The work of adhesion is the work to part them, or twice the metal's surface energy if that is less. The contact angle follows from it by the Young–Dupré equation.", "method": "r²SCAN+rVV10 with PAW at 450 eV, in the DFT code. The learned potential PET-MAD searched for the face's reconstruction and the film's placing, and DFT relaxed the lowest that it found, with the ceramic's lower half held and the film's outer layers rigid. There is no dipole correction. Each material's crystal and surface energy, and an insulator's band edges, were calculated once beforehand, and aren't among this design's timed runs.", "check_against_measurements": {"summary": "The work of adhesion was compared with published wetting, mostly read at second hand (Harding 1970, Ogino 1973, Li 1992, Gladkikh 2015, and others). Nearly all is of liquid drops, whose works were divided by 0.78, the median ratio of the liquids' measured tensions to the calculated surface energies. On 46 pairs, changes were 0.73 J/m² off, against 0.84 for predicting none, but changes of substrate alone were no better than predicting none, and Fe, Co and Ni on silica came out about 1 J/m² too low. So the least change is supported only for a change of metal. A single contact angle, fitted to all pairs, does better, at 0.60. Pairs that reacted in the laboratory were left out, though some are allowed here, such as Ti on MgO. The angle was not scored, and the height and the barrier are unchecked. Three pairs that were found later, on Y₂O₃ and BaTiO₃, were missed by 0.4 to 0.6 J/m², and leave those figures nearly as they are. Only 16 of the listed crystals were compared, so the rest are unchecked, as are films of Sb, Bi and compounds.", "properties": {"work of adhesion": {"bar": "missed, with an error in a change of 0.73 J/m² where at most 0.45 was allowed, and 73% of signs right where 80% were needed", "least_change_taken_as_resolved": "0.8 J/m²"}}, "failed": {"a work of adhesion's change between two substrates": "an error in a change of 0.68 J/m², against a bar of 0.45 and 0.60 for predicting no change"}}, "known_limit": "The work to part is the strained film's, while the metal's surface energy is the unstrained one. The contact angle, the cap on the work of adhesion and any interface energy therefore mix the two, and may be biased where the strain changes the film's area by over 5%, as it does in this cell. The size of that bias wasn't calculated.", "warnings": ["There is no Hubbard U, and no spin unless the metal is a magnet, so electrons that pass to the oxide's cations are poorly described.", "There is no spin–orbit coupling, which weakens the bonds of metallic bismuth, and lowers the conduction edge of a compound of lead or bismuth."], "work_of_adhesion_J_per_m2": 0.42, "work_to_part_J_per_m2": 0.42, "work_to_part_before_sides_relax_J_per_m2": 0.51, "work_to_part_by_PET_MAD_J_per_m2": 0.25, "given_back_as_sides_relax_J_per_m2": {"film": 0.03, "ceramic": 0.05}, "contact_angle_degrees": 100, "metal_surface_energy_J_per_m2": 0.52, "ceramic_surface_energy_mean_of_both_faces_J_per_m2": 0.5, "first_layer_above_highest_ceramic_atom_angstrom": 2.72, "first_layer_to_nearest_ceramic_atom": {"In–Pb": {"least_angstrom": 3.35, "mean_angstrom": 3.8, "film_atoms": 8, "film_atoms_near_the_least": 5, "near_means_within_angstrom": 0.35}, "In–O": {"least_angstrom": 2.4, "mean_angstrom": 3.5, "film_atoms": 8, "film_atoms_near_the_least": 2, "near_means_within_angstrom": 0.35}, "In–W": {"least_angstrom": 3.68, "mean_angstrom": 4.6, "film_atoms": 8, "film_atoms_near_the_least": 2, "near_means_within_angstrom": 0.35}}, "in_the_top_angstrom_of_a_cell_of_the_bare_face": "3 O and 1 Pb", "area_angstrom2": 71.5, "film_principal_strains": [-0.0068, -0.0523], "angle_as_laid_between_film_shortest_in_plane_bond_and_face_shortest_repeat_degrees": 31.0, "k_mesh": [5, 2, 1], "electron_barrier_with_HSE06_edges_eV": 1.45, "ceramic_HSE06_gap_on_its_mesh_eV": 4.36, "barrier_range_over_the_middle_atoms_eV": 0.21, "barrier_definition": "The bulk's HSE06 conduction edge, lined up on the electrostatic potential at the slab's middle atoms, less the slab's r²SCAN+rVV10 Fermi level. The range is the span of those atoms' line-ups. That span is between single sites of a thin, relaxed slab, and isn't the mean's error. In 173 test designs the innermost atoms alone moved the mean by at most about 0.25 eV.", "bulk_HSE06_and_r2SCAN_edges_seconds_on_16_CPUs": 376, "crystals": ["PbWO₄ is indexed in I41/a, with a = 5.452 Å, c = 11.933 Å, as DFT relaxed it. It started from the Crystallography Open Database's entry 9009813, which PET-MAD relaxed first."], "structure_relaxed_by_PET_MAD": {"cell_angstrom": [[2.092, 5.035, 0.0], [-12.115, 5.035, 0.0], [0.0, 0.0, 31.065]], "elements": ["Pb", "Pb", "O", "O", "O", "O", "O", "O", "W", "W", "O", "O", "O", "O", "W", "W", "O", "O", "O", "O", "O", "O", "Pb", "Pb", "Pb", "Pb", "O", "O", "O", "O", "O", "O", "W", "W", "O", "O", "O", "O", "W", "W", "O", "O", "O", "O", "O", "O", "Pb", "Pb", "In", "In", "In", "In", "In", "In", "In", "In", "In", "In", "In", "In", "In", "In", "In", "In", "In", "In", "In", "In", "In", "In", "In", "In", "In", "In", "In", "In", "In", "In", "In", "In"], "positions_angstrom": [[-4.394, 4.64, 5.634], [-9.405, 9.675, 5.634], [0.214, 3.898, 5.5], [-6.89, 3.898, 5.5], [-2.516, 3.131, 6.036], [-7.527, 8.166, 6.036], [-2.346, 5.927, 6.412], [-9.449, 5.927, 6.412], [-0.858, 3.158, 6.676], [-5.869, 8.193, 6.676], [-0.282, 1.444, 6.914], [-5.293, 6.478, 6.914], [-4.953, 3.486, 7.589], [-9.964, 8.52, 7.589], [-2.28, 6.827, 7.921], [-9.384, 6.827, 7.921], [-0.746, 4.036, 8.24], [-7.85, 4.036, 8.24], [-2.745, 1.899, 8.644], [-7.756, 6.934, 8.644], [-3.301, 5.908, 9.067], [-10.404, 5.908, 9.067], [1.266, 5.378, 9.182], [-5.837, 5.378, 9.182], [-2.214, 3.908, 10.343], [-9.306, 3.914, 10.359], [-4.775, 3.265, 10.546], [-9.788, 8.306, 10.545], [-0.351, 2.287, 10.969], [-5.34, 7.303, 11.013], [-0.208, 5.168, 11.412], [-7.328, 5.161, 11.505], [-5.793, 2.394, 11.712], [-10.831, 7.44, 11.69], [-3.094, 5.76, 12.072], [-10.206, 5.778, 12.03], [-2.795, 2.704, 12.714], [-7.751, 7.793, 12.695], [-2.169, 1.038, 12.942], [-7.219, 6.106, 13.01], [1.368, 3.348, 13.198], [-5.716, 3.325, 13.223], [-0.508, 1.139, 13.563], [-5.574, 6.138, 13.668], [-1.033, 5.291, 14.241], [-8.298, 5.461, 14.291], [-3.811, 4.539, 14.001], [-10.913, 4.537, 13.955], [-0.26, 5.02, 16.416], [-0.493, 8.125, 17.396], [-3.11, 6.364, 17.361], [-3.545, 9.523, 17.357], [-6.158, 7.681, 17.333], [-6.445, 10.747, 16.589], [-9.218, 8.816, 17.371], [2.483, 6.894, 17.256], [1.338, 8.427, 20.051], [-1.229, 6.506, 20.091], [-1.714, 9.69, 20.118], [-4.281, 7.81, 20.121], [-4.784, 10.955, 20.07], [-7.312, 9.076, 20.063], [-7.769, 12.167, 20.073], [1.737, 5.272, 20.056], [3.331, 8.795, 22.866], [0.77, 6.906, 22.866], [0.302, 10.053, 22.866], [-2.258, 8.165, 22.866], [-2.726, 11.312, 22.866], [-5.287, 9.424, 22.866], [-5.755, 12.571, 22.866], [-8.316, 10.683, 22.866], [-0.108, 5.208, 25.565], [-0.576, 8.355, 25.565], [-3.137, 6.467, 25.565], [-3.605, 9.613, 25.565], [-6.166, 7.725, 25.565], [-6.634, 10.872, 25.565], [-9.194, 8.984, 25.565], [2.452, 7.096, 25.565]]}, "structure_relaxed_by_DFT": {"cell_angstrom": [[2.092, 5.035, 0.0], [-12.115, 5.035, 0.0], [0.0, 0.0, 31.065]], "elements": ["Pb", "Pb", "O", "O", "O", "O", "O", "O", "W", "W", "O", "O", "O", "O", "W", "W", "O", "O", "O", "O", "O", "O", "Pb", "Pb", "Pb", "Pb", "O", "O", "O", "O", "O", "O", "W", "W", "O", "O", "O", "O", "W", "W", "O", "O", "O", "O", "O", "O", "Pb", "Pb", "In", "In", "In", "In", "In", "In", "In", "In", "In", "In", "In", "In", "In", "In", "In", "In", "In", "In", "In", "In", "In", "In", "In", "In", "In", "In", "In", "In", "In", "In", "In", "In"], "positions_angstrom": [[-4.394, 4.64, 5.634], [-9.405, 9.675, 5.634], [0.214, 3.898, 5.5], [-6.89, 3.898, 5.5], [-2.516, 3.131, 6.036], [-7.527, 8.166, 6.036], [-2.346, 5.927, 6.412], [-9.449, 5.927, 6.412], [-0.858, 3.158, 6.676], [-5.869, 8.193, 6.676], [-0.282, 1.444, 6.914], [-5.293, 6.478, 6.914], [-4.953, 3.486, 7.589], [-9.964, 8.52, 7.589], [-2.28, 6.827, 7.921], [-9.384, 6.827, 7.921], [-0.746, 4.036, 8.24], [-7.85, 4.036, 8.24], [-2.745, 1.899, 8.644], [-7.756, 6.934, 8.644], [-3.301, 5.908, 9.067], [-10.404, 5.908, 9.067], [1.266, 5.378, 9.182], [-5.837, 5.378, 9.182], [-2.221, 3.914, 10.387], [-9.308, 3.903, 10.388], [-4.786, 3.285, 10.51], [-9.801, 8.323, 10.499], [-0.354, 2.274, 10.918], [-5.347, 7.287, 10.961], [-0.202, 5.152, 11.34], [-7.308, 5.128, 11.399], [-5.801, 2.4, 11.676], [-10.833, 7.438, 11.646], [-3.066, 5.781, 12.021], [-10.179, 5.786, 11.971], [-2.79, 2.697, 12.661], [-7.77, 7.746, 12.637], [-2.159, 1.029, 12.879], [-7.205, 6.061, 12.927], [1.349, 3.341, 13.15], [-5.742, 3.331, 13.183], [-0.493, 1.134, 13.49], [-5.558, 6.134, 13.585], [-1.017, 5.273, 14.158], [-8.266, 5.366, 14.178], [-3.787, 4.545, 14.019], [-10.886, 4.534, 13.943], [-0.192, 4.961, 16.393], [-0.5, 8.082, 17.102], [-3.092, 6.29, 17.076], [-3.578, 9.434, 17.05], [-6.102, 7.562, 16.906], [-6.506, 10.684, 16.592], [-9.191, 8.754, 17.17], [2.478, 6.852, 16.86], [1.436, 8.477, 19.644], [-1.164, 6.515, 19.732], [-1.67, 9.682, 19.741], [-4.238, 7.804, 19.718], [-4.713, 10.979, 19.684], [-7.212, 9.1, 19.686], [-7.718, 12.178, 19.73], [1.817, 5.334, 19.686], [3.305, 8.757, 22.458], [0.745, 6.869, 22.458], [0.277, 10.016, 22.458], [-2.284, 8.128, 22.458], [-2.752, 11.275, 22.458], [-5.313, 9.387, 22.458], [-5.781, 12.534, 22.458], [-8.341, 10.645, 22.458], [-0.134, 5.171, 25.157], [-0.602, 8.317, 25.157], [-3.162, 6.429, 25.157], [-3.631, 9.576, 25.157], [-6.191, 7.688, 25.157], [-6.659, 10.835, 25.157], [-9.22, 8.947, 25.157], [2.427, 7.059, 25.157]]}, "run_times": ["search of a film's placings with PET-MAD (80 atoms): 90 s on 16 vCPUs (AMD EPYC).", "r²SCAN+rVV10 relaxation of a slab, 5 runs (32 to 80 atoms): 65 to 353 s each on 16 vCPUs (AMD EPYC, Intel Xeon).", "r²SCAN+rVV10 levels of a slab (80 atoms): 54 s on 16 vCPUs (AMD EPYC)."]}